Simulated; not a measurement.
{"material": "amorphous Zn₆₁Sn₁₉In₁₁Ga₉ oxide", "family": "amorphous oxide semiconductors", "design": {"base": "Zn", "second": "In", "second_percent": 11, "third": "Ga", "third_percent": 9, "fourth": "Sn", "fourth_percent": 19}, "nominal_atomic_percent": {"Ga": 3.93, "In": 4.8, "O": 56.33, "Sn": 8.3, "Zn": 26.64}, "method": "One cell of this glass, which learned potentials quenched from the melt and DFT then relaxed. One cell's values scatter about the glass's. Springs kept the hot anions from pairing. So fast a quench leaves more disorder than a real glass has, and the composition may really crystallise or unmix. VASP then calculated the cells in r²SCAN+rVV10 at one k-point, without spin. A cell counts as relaxed if no force is over 0.15 eV/Å. A learned potential proposes how the ions follow a strain or a field, and directions in which it slides are pinned. That can leave one cell's modulus a fifth too high. The moduli are Voigt's averages, an upper bound. Neighbours are counted within 1.32 times the cation's usual distance to its three nearest anions, and their means are over the cations. The mean bond length averages each kind of bond's median. The formation energy is from the elements' crystals and molecules, whose runs had their own cutoff and k-meshes, with no correction. The electrons' responses are plain r²SCAN's. The spectrum is of independent electrons on a finer mesh, with the empty bands raised by HSE06's shift. Tauc's line is fitted where α is 30,000 to 200,000 per cm, and no gap is given where it ends well below the cells' lowest transitions. The index is at 633 nm, from ε∞ in a finite field, with that spectrum's dispersion.", "check_against_measurements": {"summary": "Against measurements on dense films and bulk glasses of oxides and oxynitrides, this method's mean error, and its root-mean-square error in a change, were: density 1% low and 5% (45 cases); Young's modulus 18% low and 21% (29 cases); index 1% high and 3% (34 cases); dielectric constant κ 3% low and 37% (76 cases); Tauc gap 13% low and 23% (31 cases, and 1 with no value). Over amorphous materials of all sorts, they were 1% high and 2% for 50 bond lengths, and 1% high and 13% for 53 coordination numbers. No formation energy or thermal conductivity was compared.", "properties": {"density": {"bar": "met", "least_change_taken_as_resolved": "12%"}, "Young's modulus": {"bar": "missed, with an error in a change of 21% (23% among films), against a bar of 11% and 64% for predicting no change", "least_change_taken_as_resolved": "26%"}, "refractive index": {"bar": "missed, with an error in a change of 4.1% among films, against a bar of 3.5% and 19% for predicting no change", "least_change_taken_as_resolved": "7%"}, "dielectric constant κ": {"bar": "missed, with an error in a change of 37% (45% among films), against a bar of 15% and 90% for predicting no change", "least_change_taken_as_resolved": "57%"}, "mean bond length": {"bar": "missed, with an error in a change of 2.7% among films, against a bar of 2% and 22% for predicting no change", "least_change_taken_as_resolved": "4%"}, "mean coordination number": {"bar": "missed, with an error in a change of 13% (15% among films), against a bar of 10% and 69% for predicting no change", "least_change_taken_as_resolved": "17%"}}}, "atoms_in_the_cell": {"Ga": 5, "In": 5, "O": 58, "Sn": 8, "Zn": 27}, "density_g_per_cm3": 6.019, "youngs_modulus_gpa": 110.324, "mean_coordination": 4.778, "mean_bond_length_angstrom": 2.021, "formation_energy_ev_per_atom": -1.688, "bulk_modulus_gpa": 108.217, "shear_modulus_gpa": 41.473, "failures": [], "structure_from_the_learned_potential": {"cubic_cell_side_angstrom": 10.811, "positions_angstrom": {"Ga": [[5.039, 5.112, 9.423], [3.079, 3.89, 0.953], [8.785, 1.215, 9.975], [0.26, 7.001, 2.272], [4.726, 9.27, 3.145]], "In": [[4.981, 1.465, 8.883], [5.023, 6.752, 1.471], [10.172, 9.226, 10.609], [8.267, 4.844, 2.487], [5.169, 1.176, 5.607]], "O": [[8.769, 5.565, 0.548], [3.239, 5.036, 10.356], [5.574, 3.315, 9.873], [10.62, 6.737, 6.206], [6.213, 9.118, 4.275], [5.216, 10.701, 10.294], [1.143, 3.753, 4.324], [3.526, 10.213, 1.994], [1.439, 1.197, 2.294], [9.787, 3.356, 1.812], [7.495, 1.072, 0.681], [6.064, 4.998, 4.942], [3.365, 5.185, 5.381], [1.38, 3.214, 0.484], [7.852, 6.85, 5.654], [8.493, 9.69, 6.432], [8.954, 9.143, 3.723], [8.986, 3.121, 9.854], [3.191, 7.658, 0.874], [9.697, 1.237, 3.673], [4.325, 7.451, 3.63], [7.214, 1.281, 5.109], [0.225, 1.733, 9.189], [9.101, 10.365, 9.105], [6.483, 5.07, 8.035], [7.232, 1.435, 8.673], [3.971, 4.947, 2.257], [3.706, 8.558, 9.079], [0.178, 4.907, 9.053], [4.033, 2.303, 1.287], [3.817, 5.305, 7.986], [8.212, 8.62, 0.543], [9.553, 6.418, 3.174], [5.431, 7.441, 6.606], [10.316, 1.535, 6.66], [8.555, 7.254, 8.657], [0.098, 8.719, 1.696], [4.55, 2.714, 6.856], [2.449, 1.31, 5.917], [1.13, 10.283, 7.479], [5.409, 10.714, 7.281], [5.912, 6.321, 10.485], [1.29, 6.657, 3.777], [8.546, 3.517, 6.941], [0.797, 5.763, 1.019], [6.821, 6.556, 2.745], [0.609, 7.778, 9.456], [0.746, 9.564, 4.708], [5.543, 8.856, 1.444], [1.837, 10.175, 10.504], [10.125, 0.595, 0.584], [4.03, 10.706, 4.345], [4.067, 2.594, 4.127], [6.788, 3.373, 2.352], [9.077, 4.05, 4.428], [2.893, 1.618, 9.207], [2.749, 8.383, 6.468], [1.534, 3.446, 7.266]], "Sn": [[2.664, 3.325, 5.571], [10.336, 4.386, 0.135], [3.347, 1.179, 2.818], [1.237, 1.22, 0.094], [3.763, 9.441, 0.11], [6.108, 7.104, 4.646], [1.54, 1.418, 7.719], [8.995, 2.226, 5.343]], "Zn": [[5.332, 3.977, 3.411], [9.33, 8.096, 5.393], [7.791, 6.885, 10.372], [2.3, 10.213, 5.522], [10.62, 10.081, 3.146], [2.172, 4.508, 8.762], [7.091, 6.938, 7.563], [3.003, 5.948, 3.616], [7.38, 3.447, 8.675], [1.93, 6.764, 10.595], [8.284, 7.941, 2.388], [7.396, 10.548, 7.768], [5.191, 4.524, 6.642], [7.942, 4.946, 5.802], [10.042, 10.435, 7.27], [10.314, 6.65, 8.197], [4.57, 9.014, 7.43], [10.169, 3.289, 8.086], [6.812, 10.017, 0.466], [3.525, 6.665, 6.706], [10.709, 5.347, 4.64], [1.896, 8.912, 8.53], [0.313, 2.63, 3.044], [1.22, 7.819, 5.342], [7.726, 10.256, 4.668], [8.817, 1.586, 1.967], [6.089, 2.528, 0.773]]}}, "structure_relaxed_by_dft": {"cubic_cell_side_angstrom": 10.799, "positions_angstrom": {"Ga": [[5.028, 5.109, 9.412], [3.076, 3.88, 0.952], [8.778, 1.216, 9.959], [0.256, 6.999, 2.271], [4.717, 9.26, 3.143]], "In": [[4.968, 1.468, 8.873], [5.014, 6.741, 1.477], [10.163, 9.212, 10.591], [8.257, 4.841, 2.495], [5.162, 1.177, 5.604]], "O": [[8.758, 5.564, 0.559], [3.229, 5.041, 10.349], [5.553, 3.309, 9.87], [10.609, 6.721, 6.197], [6.216, 9.107, 4.266], [5.204, 10.689, 10.27], [1.141, 3.735, 4.335], [3.523, 10.21, 1.984], [1.425, 1.182, 2.31], [9.77, 3.352, 1.811], [7.48, 1.065, 0.68], [6.069, 4.991, 4.943], [3.364, 5.176, 5.374], [1.372, 3.204, 0.484], [7.849, 6.848, 5.654], [8.478, 9.663, 6.42], [8.948, 9.148, 3.693], [8.977, 3.129, 9.846], [3.18, 7.648, 0.89], [9.685, 1.236, 3.67], [4.32, 7.437, 3.631], [7.204, 1.283, 5.106], [0.21, 1.728, 9.191], [9.099, 10.348, 9.087], [6.483, 5.076, 8.034], [7.223, 1.448, 8.662], [3.97, 4.934, 2.253], [3.708, 8.526, 9.077], [0.181, 4.911, 9.049], [4.027, 2.281, 1.281], [3.803, 5.293, 7.972], [8.214, 8.616, 0.53], [9.534, 6.423, 3.184], [5.423, 7.44, 6.599], [10.306, 1.513, 6.652], [8.553, 7.26, 8.655], [0.118, 8.719, 1.683], [4.544, 2.715, 6.856], [2.459, 1.31, 5.927], [1.133, 10.269, 7.474], [5.393, 10.715, 7.281], [5.901, 6.325, 10.478], [1.291, 6.645, 3.775], [8.547, 3.519, 6.93], [0.794, 5.746, 1.022], [6.811, 6.539, 2.741], [0.605, 7.768, 9.448], [0.732, 9.555, 4.705], [5.542, 8.839, 1.436], [1.839, 10.162, 10.488], [10.117, 0.589, 0.596], [4.03, 10.692, 4.349], [4.058, 2.594, 4.12], [6.789, 3.359, 2.352], [9.075, 4.041, 4.42], [2.88, 1.626, 9.198], [2.742, 8.379, 6.475], [1.511, 3.444, 7.257]], "Sn": [[2.666, 3.321, 5.577], [10.321, 4.383, 0.135], [3.334, 1.176, 2.823], [1.234, 1.213, 0.093], [3.76, 9.423, 0.11], [6.105, 7.097, 4.646], [1.519, 1.417, 7.715], [8.99, 2.22, 5.339]], "Zn": [[5.334, 3.973, 3.42], [9.328, 8.078, 5.336], [7.777, 6.877, 10.362], [2.286, 10.208, 5.523], [10.621, 10.099, 3.126], [2.162, 4.501, 8.756], [7.09, 6.953, 7.556], [2.998, 5.935, 3.604], [7.377, 3.461, 8.673], [1.928, 6.755, 10.582], [8.26, 7.938, 2.37], [7.393, 10.554, 7.744], [5.198, 4.521, 6.64], [7.956, 4.951, 5.794], [10.032, 10.389, 7.254], [10.305, 6.648, 8.176], [4.576, 9.009, 7.437], [10.165, 3.307, 8.064], [6.807, 9.997, 0.442], [3.525, 6.658, 6.691], [10.706, 5.331, 4.648], [1.901, 8.882, 8.505], [0.312, 2.636, 3.033], [1.224, 7.809, 5.33], [7.726, 10.25, 4.651], [8.8, 1.584, 1.967], [6.081, 2.517, 0.776]]}}, "run_times": ["melt and quench on the learned potential PET-MAD-S 1.6 (with VASP's single points, to correct its pressure), 6 runs (96 to 103 atoms): 2,675 to 4,176 s each on 16 vCPUs (AMD EPYC, Intel Xeon).", "r²SCAN+rVV10 relaxation in VASP, 6 runs (96 to 103 atoms): 881 to 4,407 s each on 16 vCPUs (AMD EPYC, Intel Xeon).", "r²SCAN response to a field in VASP, 4 runs (96 to 103 atoms): 1,636 to 3,681 s each on 16 vCPUs (AMD EPYC, Intel Xeon).", "r²SCAN+rVV10 force constants in VASP, 4 runs (96 to 103 atoms): 1,798 to 3,766 s each on 16 vCPUs (AMD EPYC, Intel Xeon).", "r²SCAN+rVV10 elastic constants in VASP, 6 runs (96 to 103 atoms): 2,909 to 11,195 s each on 16 vCPUs (AMD EPYC, Intel Xeon).", "HSE06 levels in VASP, 4 runs (96 to 103 atoms): 299 to 722 s each on 16 vCPUs (AMD EPYC).", "r²SCAN optical spectrum in VASP, 4 runs (96 to 103 atoms): 1,725 to 2,793 s each on 16 vCPUs (AMD EPYC, Intel Xeon).", "r²SCAN response to a field in VASP (again, by damped steps, as the Born charges had missed their sum rule), 2 runs (96 to 103 atoms): 3,806 to 5,598 s each on 16 vCPUs (AMD EPYC, Intel Xeon)."]}